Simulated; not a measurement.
{"property": "formation energy and charge levels of a defect in a 2D semiconductor or insulator", "host": "monolayer arsenene (buckled honeycomb)", "formula": "As", "defect": "an adatom of Bi", "symbol": "Bi_ad", "series": ["Adatoms on monolayer arsenene, with what is put in changing", "Monolayers with Bi as an adatom, with the host changing"], "method": "Plane-wave PAW DFT in our DFT code, on a free-standing monolayer that repeats only in its plane, with no symmetry and no vibrations. r²SCAN+rVV10 made 120 rough relaxations in a cell of 32 sites at one k-point, from different sites, remade bonds, random moves and net spins, and from the lowest neutral shapes among 120 relaxations in a learned potential. The search had no starts from the learned potential PET-MAD. In 3,051 other cases its starts gave a neutral form over 0.1 eV (4% of a typical gap) below the other first starts' in 1.0%, and such a form of another defect in 2.4%. That test covered only neutral states. r²SCAN+rVV10 relaxed the lowest few at each charge in the main cell of 72 sites at Γ, and HSE06, which has no dispersion here, relaxed the lowest few of those, and each charge's shape at the next. r²SCAN+rVV10 also tried HSE06's lowest. rev-vdW-DF2 relaxed only r²SCAN+rVV10's lowest, or failing that HSE06's. Each of these three functionals has its own lattice, which is held. Forces were brought under 0.025 eV/Å. The charges from −2 to +2 were tried. The screened hybrid is a single point on HSE06's structure. It is r²SCAN with a share of exact exchange that follows the sheet's calculated screening, from 8% at short range to 100% at long range. Spin–orbit coupling is only in the values that name it, which are single points with any moment along the normal. Each listed charge's lowest state in the main cell was tested by our DFT code's search for lower electronic states. A charged cell is corrected to a lone defect by our own form of the dielectric-slab correction (after Komsa and others, Phys. Rev. X 4, 031044), with r²SCAN+rVV10's static polarisabilities and the far atoms' potentials. The large cell has 162 sites.", "lab_check_and_known_error": "This kind missed its lab check for levels, sites and ionisation energies, and passed it for the type of doping. The levels were measured by tunnelling in Mo and W dichalcogenides on substrates, while these sheets are free, and are themselves uncertain by 0.1 to 0.35 eV. With spin–orbit shifts added, HSE06's one-electron levels missed 21 measured depths by 0.30 eV on average (14% of the gap, against a mark of 10%), mostly by being shallower, and ordered 87% of clearly different pairs rightly. Its charge transition levels missed 12 by 0.29 eV (15%), the screened hybrid's by 0.27 (14%), and both ordered only 55% rightly. HSE06 had the measured type of doping in 24 of 26 cases, and the site, shape or spin in 10 of 14, some of them measured on thicker crystals, and two hosts' ionisation energies missed by 3% on average. Before doubtful measurements were set aside those were 25 of 29, 10 of 15 and, for three hosts, 6%. No formation energy was checked against a measurement. In r²SCAN+rVV10, and mostly in Mo and W dichalcogenides, a cell about twice as large moved formation energies and levels by 0.02 eV on average (under 1% of the mean energy or gap), though a shallow carrier's can move by 0.2. In that functional VASP repeated 49 formation energies to 0.02 eV on average (0.7% of their mean size), and 99 levels to under 0.01 eV (0.3% of the gap). In 59 cases from across this kind, a search with three times the starts found an HSE06 state that was over 0.1 eV lower (4% of a typical gap) at 10 of 195 charges, by up to 0.85 eV, though at none in a Mo or W dichalcogenide.", "definitions": "A defect counts as named while its guests stay near their sites and no other atom leaves its own by most of a bond. Other defects of the same atoms, such as swaps, weren't searched in full. Charge transition levels are thermodynamic, between the lowest shapes and spins found at each charge, and include the weakly screened energy of charging a sheet in vacuum. Of the band gaps, only the screened hybrid's and G₀W₀'s have that energy too, so a level just beyond another method's edge (a negative depth) can be inside a free sheet's gap. The screened hybrid's depths can be a few tenths of an eV too large, as its gap is mostly wider than G₀W₀'s and lacks spin–orbit coupling. A substrate or a dielectric would narrow the gap, and make donors and acceptors shallower. A carrier spreads over the cell if its mean weight on the outer half of the atoms is over 60% of that on all. A charge that is only such a carrier isn't counted, and a method that doesn't hold a charge has no value for its levels. A defect that is positive at mid-gap acts as a donor, and one that is negative as an acceptor, while a neutral one may still be a deep trap. There two charges are given where a level lies within 0.1 eV, and a neutral defect's spread carrier counts as given up. The screening length is 2π times the in-plane polarisability. One-electron levels are Kohn–Sham eigenvalues above that method's valence band, aligned by the far atoms with no charge correction. They're among the ten bands on either side of the last filled one, less those that spread over the cell. Without spin or spin–orbit coupling each holds two electrons. HSE06's solid reservoirs have r²SCAN+rVV10's cells, which are scaled to its own minimum unless they hold layers, chains or molecules. In a limit that is rich in one of the host's elements, the monolayer sets the other's, and no further compound is considered. A method in which the monolayer is unstable against its elements has no such limits. Heights count from the bent sheet, and nearest atoms are in Å from the defect's middle, with z along the normal. Moments are Hirshfeld's. A small v is a vacancy.", "notes": ["Bi_ad(+1) ended with another shape in rev-vdW-DF2 than it started with.", "Bi_ad(+1) ended with other moments in r²SCAN+rVV10 with spin–orbit coupling than it started with.", "Bi_ad(-1) bends or strains the whole cell, so its energy depends on the cell's size.", "At the charge +2, HSE06 didn't hold a further hole at the defect.", "In r²SCAN+rVV10 the level to the charge -2 lies well inside the conduction band, and isn't listed."], "host_values": {"lattice_constants_Å": {"HSE06": [3.566], "r²SCAN+rVV10": [3.562], "rev-vdW-DF2": [3.593]}, "bonds_in_HSE06_Å": {"As–As": [2.47]}, "band_gap_eV": {"HSE06": 2.27, "screened hybrid": 3.08, "r²SCAN+rVV10": 1.92, "rev-vdW-DF2": 1.56, "r²SCAN+rVV10 with spin–orbit coupling": 1.8, "G₀W₀ from r²SCAN, on HSE06's structure": 3.05}, "valence_band_from_the_vacuum_eV": {"HSE06": -5.86, "screened hybrid": -6.29, "r²SCAN+rVV10": -5.67, "rev-vdW-DF2": -5.49, "r²SCAN+rVV10 with spin–orbit coupling": -5.54}, "static_screening_length_in_r²SCAN+rVV10_Å": 25.6}, "formation_energy_when_neutral_eV": {"caution": "Some of these results are doubtful; see the notes after them.", "from solid Bi (R-3m)": {"HSE06": 1.63, "r²SCAN+rVV10": 1.74, "rev-vdW-DF2": 1.6, "r²SCAN+rVV10 in the large cell": 1.8}, "notes_on_the_results": {"caution": ["The defect overlaps its images, so this value depends on the cell's size. In r²SCAN+rVV10 it moves by +0.14 eV from Γ to the zone's boundary. In HSE06 the neutral adatom has moved one of the sheet's atoms 1.6 Å off its site, so this isn't a plain adatom's value. The defect bends or strains the whole cell, so its energies depend on the cell's size, and a substrate would change them."]}}, "energy_released_as_the_free_neutral_atom_joins_the_sheet_eV": {"HSE06": 0.66, "r²SCAN+rVV10": 0.81, "rev-vdW-DF2": 1.18, "r²SCAN+rVV10 in the large cell": 0.74}, "charge_with_the_Fermi_level_at_mid_gap": {"HSE06": "0", "screened hybrid": "0", "r²SCAN+rVV10": "0", "rev-vdW-DF2": "0"}, "charges_stable_within_the_gap": {"HSE06": [1, 0, -1], "screened hybrid": [1, 0, -1]}, "charge_transition_levels": [{"transition": "(+1/0)", "caution": "Some of these results are doubtful; see the notes after them.", "from_the_vacuum_eV": {"HSE06": -5.43, "screened hybrid": -5.39, "r²SCAN+rVV10": -5.37, "rev-vdW-DF2": -5.59, "r²SCAN+rVV10 with spin–orbit coupling": -5.1, "r²SCAN+rVV10 in the large cell": -5.31}, "above_the_valence_band_eV": {"HSE06": 0.43, "screened hybrid": 0.9, "r²SCAN+rVV10": 0.3, "rev-vdW-DF2": -0.1, "r²SCAN+rVV10 with spin–orbit coupling": 0.44, "r²SCAN+rVV10 in the large cell": 0.36}, "below_the_conduction_band_eV": {"HSE06": 1.85, "screened hybrid": 2.18, "r²SCAN+rVV10": 1.62, "rev-vdW-DF2": 1.66, "r²SCAN+rVV10 with spin–orbit coupling": 1.35, "r²SCAN+rVV10 in the large cell": 1.56}, "notes_on_the_results": {"caution": ["The defect overlaps its images, so this value depends on the cell's size. In r²SCAN+rVV10 it moves by +0.12 eV from Γ to the zone's boundary. In HSE06 the neutral adatom has moved one of the sheet's atoms 1.6 Å off its site, so this level may join two forms."]}}, {"transition": "(0/-1)", "caution": "Some of these results are doubtful; see the notes after them.", "from_the_vacuum_eV": {"HSE06": -4.01, "screened hybrid": -4.01, "r²SCAN+rVV10": -4.03, "rev-vdW-DF2": -4.18, "r²SCAN+rVV10 with spin–orbit coupling": -4.07, "r²SCAN+rVV10 in the large cell": -4.01}, "above_the_valence_band_eV": {"HSE06": 1.84, "screened hybrid": 2.29, "r²SCAN+rVV10": 1.63, "rev-vdW-DF2": 1.31, "r²SCAN+rVV10 with spin–orbit coupling": 1.48, "r²SCAN+rVV10 in the large cell": 1.66}, "below_the_conduction_band_eV": {"HSE06": 0.43, "screened hybrid": 0.8, "r²SCAN+rVV10": 0.28, "rev-vdW-DF2": 0.26, "r²SCAN+rVV10 with spin–orbit coupling": 0.32, "r²SCAN+rVV10 in the large cell": 0.26}, "notes_on_the_results": {"caution": ["In HSE06 the neutral adatom has moved one of the sheet's atoms 1.6 Å off its site, so this isn't a plain adatom's value."]}}], "agreement_of_the_methods": "HSE06, r²SCAN+rVV10 and rev-vdW-DF2 agree on the sign of the formation energy from the elements, and span 0.14 eV, or 8% of the largest. HSE06, screened hybrid, r²SCAN+rVV10 and rev-vdW-DF2 agree on its charge at mid-gap. From the vacuum, the 4 functionals' (+1/0) levels span 0.22 eV, or 10% of HSE06's gap. From the vacuum, the 4 functionals' (0/-1) levels span 0.17 eV, or 7% of HSE06's gap.", "states": [{"charge": 1, "method": "HSE06", "net_spin_μB": 2, "structure": "One Bi lies 2.27 Å beyond the sheet's outer plane of atoms, in line with a site of As along the normal, with 1 As at 2.72 Å. The sheet bends by 0.4 Å across the cell.", "largest_moments_μB": ["Bi 1.66"], "Bader_charges_e": ["Bi +0.42"], "one_electron_levels_in_the_gap_eV": {"HSE06": ["1.73: up, empty, 82% on As, 18% on Bi", "1.36 (×2): down, empty, 59% on Bi, 41% on As", "1.89: down, empty, 89% on As, 11% on Bi"], "r²SCAN+rVV10 with spin–orbit coupling": ["0.62 (×2): empty", "1.40 (×2): empty"]}, "charge_correction_eV": 0.8, "nearest_atoms": ["Bi 0.00 0.00 2.58", "As 0.00 0.01 -0.13", "As -1.76 -3.04 0.39", "As 1.76 -3.04 0.39", "As -3.52 0.02 0.38", "As 3.53 0.02 0.38", "As -1.76 3.07 0.38", "As 1.77 3.07 0.38"], "next_states_found": [{"higher_by_eV": {"HSE06": 0.07}, "net_spin_μB": 0, "structure": "One Bi lies 1.99 Å beyond the sheet's outer plane of atoms, bridging two atoms, with 2 As at 2.75 Å. The sheet bends by 0.5 Å across the cell."}, {"higher_by_eV": {"HSE06": 0.44}, "net_spin_μB": 0, "structure": "One As lies 1.05 Å outwards and 0.92 Å sideways from a site of As, with 2 As at 2.48 Å and 1 Bi at 2.75 Å. From it, that site's other neighbours are 1 As at 3.90 Å. One Bi lies 1.40 Å beyond the sheet's outer plane of atoms, in line with a site of As on the sheet's far side along the normal, with 4 As at 2.72, 2.75, 2.92 and 2.94 Å. The sheet bends by 0.7 Å across the cell."}]}, {"charge": 0, "method": "HSE06", "net_spin_μB": 1, "structure": "One As lies 0.99 Å outwards and 1.22 Å sideways from a site of As, with 2 As at 2.48 Å and 1 Bi at 2.70 Å. From it, that site's other neighbours are 1 As at 3.70 Å. One Bi lies 1.83 Å outwards and 1.33 Å sideways from a site of As, with 2 As at 2.70 Å. The sheet bends by 0.9 Å across the cell.", "largest_moments_μB": ["Bi 0.74"], "Bader_charges_e": ["As -0.15", "Bi +0.38"], "one_electron_levels_in_the_gap_eV": {"HSE06": ["0.05: up, filled, 54% on As, 46% on Bi", "1.48: down, empty, 53% on Bi, 47% on As"], "r²SCAN+rVV10 with spin–orbit coupling": ["0.08: filled", "0.96: empty"]}, "nearest_atoms": ["As 1.09 0.63 2.46", "Bi -1.12 -0.65 3.35", "As 1.76 -0.88 0.62", "As 0.12 1.97 0.62", "As -1.76 -1.01 0.76", "As 3.94 0.07 1.27", "As 2.03 3.37 1.27", "As -3.91 -0.05 1.44", "As -1.99 -3.36 1.43", "As 1.85 -3.14 1.66", "As -1.79 3.17 1.67"], "next_states_found": [{"higher_by_eV": {"HSE06": 0.37}, "net_spin_μB": 1, "structure": "One Bi lies 2.25 Å beyond the sheet's outer plane of atoms, leaning from its nearest atom, with 1 As at 2.63 Å. The sheet bends by 0.2 Å across the cell."}, {"higher_by_eV": {"HSE06": 0.4}, "net_spin_μB": 3, "structure": "One Bi lies 2.49 Å beyond the sheet's outer plane of atoms, in a hollow, with 3 As at 3.23 Å."}]}, {"charge": -1, "method": "HSE06", "net_spin_μB": 0, "structure": "One As lies 0.93 Å outwards and 1.17 Å sideways from a site of As, with 2 As at 2.47 Å and 1 Bi at 2.67 Å. From it, that site's other neighbours are 1 As at 3.58 Å. One Bi lies 1.89 Å outwards and 1.31 Å sideways from a site of As, with 2 As at 2.67 Å. The sheet bends by 1.0 Å across the cell.", "Bader_charges_e": ["As -0.15", "Bi +0.07"], "one_electron_levels_in_the_gap_eV": {"HSE06": ["0.08: filled, 89% on As, 12% on Bi", "1.23: filled, 56% on Bi, 44% on As"], "r²SCAN+rVV10 with spin–orbit coupling": ["1.02 (×2): filled"]}, "charge_correction_eV": 0.73, "nearest_atoms": ["As 1.05 0.61 2.43", "Bi -1.10 -0.63 3.43", "As 1.77 -0.89 0.60", "As 0.12 1.98 0.60", "As -1.73 -1.00 0.85", "As 2.02 3.37 1.29", "As 3.93 0.07 1.28", "As -3.90 -0.08 1.44", "As -2.02 -3.34 1.45", "As -1.77 3.13 1.71", "As 1.82 -3.10 1.71"], "next_states_found": [{"higher_by_eV": {"HSE06": 0.4}, "net_spin_μB": 0, "structure": "One As lies 0.20 Å outwards and 1.25 Å sideways from a site of As, with 3 As at 2.42, 2.50 and 2.54 Å. One As lies 1.34 Å inwards and 0.15 Å sideways from a site of As, with 2 As at 2.45 and 2.48 Å and 1 Bi at 2.67 Å. One Bi lies 1.27 Å outwards and 0.64 Å sideways from a site of As, with 2 As at 2.67 and 2.75 Å. Those two sites are 2.47 Å apart. Of the host's atoms, these have drawn apart: As–As from 2.47 to 3.59 Å. The sheet bends by 0.5 Å across the cell."}]}], "lowest_neutral_shapes_of_the_search": [{"method": "r²SCAN+rVV10, roughly, in the small cell", "above_the_lowest_eV": 0.0, "net_spin_μB": 1, "structure": "One As lies 0.94 Å outwards and 1.17 Å sideways from a site of As, with 2 As at 2.47 and 2.49 Å and 1 Bi at 2.70 Å. From it, that site's other neighbours are 1 As at 3.68 Å. One Bi lies 1.72 Å beyond the sheet's outer plane of atoms, bridging two atoms, with 2 As at 2.71 Å. The sheet bends by 0.4 Å across the cell."}, {"method": "r²SCAN+rVV10, roughly, in the small cell", "above_the_lowest_eV": 0.03, "net_spin_μB": 1, "structure": "One Bi lies 2.24 Å beyond the sheet's outer plane of atoms, leaning from its nearest atom, with 1 As at 2.63 Å. The sheet bends by 0.1 Å across the cell."}, {"method": "r²SCAN+rVV10, roughly, in the small cell", "above_the_lowest_eV": 0.04, "net_spin_μB": 1, "structure": "One As lies 1.01 Å sideways from a site of As, with 3 As at 2.42, 2.54 and 2.65 Å. From it, that site's other neighbours are 1 As at 2.86 Å. One Bi lies 1.85 Å beyond the sheet's outer plane of atoms, bridging two atoms, with 2 As at 2.69 and 2.83 Å. Of the host's atoms, these have drawn apart: As–As from 2.47 to 3.43 Å. The sheet bends by 0.2 Å across the cell."}, {"method": "r²SCAN+rVV10, roughly, in the small cell", "above_the_lowest_eV": 0.08, "net_spin_μB": 3, "structure": "One Bi lies 2.46 Å beyond the sheet's outer plane of atoms, in a hollow, with 3 As at 3.21 Å."}], "run_times": ["r²SCAN+rVV10 single point in our DFT code (32 atoms): 14 s on 4 vCPUs (AMD EPYC).", "r²SCAN+rVV10 rough relaxations of the search, up to eight in turn, in our DFT code, 24 runs (33 atoms): 104 to 7,068 s each on 4 vCPUs (AMD EPYC 9755).", "relaxations with a learned potential, and not DFT (33 atoms): 5 s on one shared H100.", "r²SCAN+rVV10 single point in our DFT code, 5 runs (72 to 73 atoms): 25 to 127 s each on 16 vCPUs (AMD EPYC, AMD EPYC 9755, Intel Xeon, Intel Xeon 6975P-C).", "r²SCAN+rVV10 relaxation in our DFT code, 14 runs (73 atoms): 130 to 379 s each on 16 vCPUs (AMD EPYC 9755, Intel Xeon 6975P-C, Intel Xeon Platinum 8488C).", "HSE06 single point in our DFT code (72 atoms): 18 s on one H200.", "HSE06 relaxation in our DFT code, 10 runs (73 atoms): 11 to 31 s each on one H100.", "HSE06 search for a lower electronic state in our DFT code, 4 runs (73 atoms): 24 to 36 s each on one H100.", "r²SCAN+rVV10 search for a lower electronic state in our DFT code, 4 runs (73 atoms): 168 to 258 s each on 16 vCPUs (AMD EPYC 9755, Intel Xeon 6975P-C).", "screened hybrid single point in our DFT code (72 atoms): 23 s on one H200.", "screened hybrid single point with a search for a lower electronic state in our DFT code, 3 runs (73 atoms): 38 to 65 s each on one H100.", "rev-vdW-DF2 single point in our DFT code (72 atoms): 17 s on 16 vCPUs (AMD EPYC).", "rev-vdW-DF2 relaxation with a search for a lower electronic state in our DFT code, 3 runs (73 atoms): 132 to 352 s each on 16 vCPUs (AMD EPYC 9755).", "r²SCAN+rVV10 spin–orbit single point in our DFT code (72 atoms): 10 s on one H200.", "r²SCAN+rVV10 spin–orbit single point with a search for a lower electronic state in our DFT code, 3 runs (73 atoms): 11 to 57 s each on one H100.", "r²SCAN+rVV10 single point in our DFT code (162 atoms): 10 s on one H200.", "r²SCAN+rVV10 relaxation in our DFT code, 3 runs (163 atoms): 23 to 44 s each on one H100."]}